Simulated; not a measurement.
{"formula": "MnScSe3", "space_group": "R-3", "property": "relaxed structure and formation energy", "method": {"name": "r²SCAN", "program": "dft", "known_error": "On magnetic metals in our tests, it missed measured formation enthalpies by 0.08 eV per atom and volumes by 2% on average. Its competing phases and elements may have used any of our builds. Put on one zero, their energies agreed within 0.13 meV per atom in nine of ten, but about one magnetic run in fifty ended in another state."}, "notes": ["A learned potential took the relaxation's first steps, and DFT finished it. No distortion of lower symmetry was looked for, except any that an order of spins or orbitals brings, so the crystal may be unstable against one.", "The hull is built from a list of measured and predicted phases of these elements, in the same method. Most of those were relaxed by a learned potential and then loosely by DFT, which in a few left the potential's cell as it was.", "In our tests the cohesive energies of 22 transition metals missed by 0.4 eV per atom on average, and a compound carries its elements' errors in proportion.", "The states at the Fermi level are averaged over about 0.1 eV.", "Our list of phases has no other structure of this formula, so none was compared.", "Without a U, r²SCAN can turn an insulating sulfide or selenide with moments into a metal, as r²SCAN did GaV₄S₈ in our tests, though most such metals had no gap in HSE06 either.", "r²SCAN can give a metal moments that are too large, or that the real one lacks, and can choose the wrong order."], "caution": "Some of these results are doubtful; see the notes after them.", "structure": {"cell": {"a": 6.615, "c": 17.918}, "sites": [["Mn", "6c", 0, 0, 0.1579], ["Sc", "6c", 0, 0, 0.3442], ["Se", "18f", 0.0146, 0.3583, 0.419]], "relaxed_in": "r²SCAN", "before_relaxation": {"source": "a calculated one from the Alexandria database", "space_group": "R-3", "cell": {"a": 6.609, "c": 17.907}, "sites": [["Mn", "6c", 0, 0, 0.1594], ["Sc", "6c", 0, 0, 0.3434], ["Se", "18f", 0.0118, 0.3578, 0.4198]]}}, "values": {"formation_energy_eV_per_atom": -1.281, "energy_above_hull_meV_per_atom": 96, "cohesive_energy_eV_per_atom": 4.25, "band_gap_eV": 0.0, "states_at_fermi_level_per_eV_per_atom": 0.37, "unenhanced_sommerfeld_coefficient_mJ_per_K2_per_mol_of_atoms": 0.86, "density_g_per_cm3": 4.94, "volume_Å3_per_atom": 22.64, "magnetic_order": "ferromagnetic", "kind_of_order_is_decided_in_this_method": true, "net_moment_μB_per_formula_unit": 4.0, "dimensions_of_bonding": 3, "is_polar": false, "nearest_neighbours_Å": {"Mn–Se": 2.57, "Sc–Se": 2.68}, "neighbours": {"Mn": "6 Se (3 at 2.57 and 3 at 2.63 Å) and 1 Sc at 3.34 Å [MnSe₆ octahedron, angles 85 to 97°]", "Sc": "6 Se (3 at 2.68 and 3 at 2.70 Å) and 1 Mn at 3.34 Å [ScSe₆ octahedron, angles 83 to 97°]", "Se": "2 Mn at 2.57 and 2.63 Å and 2 Sc at 2.68 and 2.70 Å"}, "shortest_distances_of_other_pairs_Å": {"Mn–Mn": 3.83, "Sc–Sc": 3.84}, "lowest_mixture_of_other_formulas": [{"formula": "MnSc2Se4", "space_group": "Fd-3m", "share_of_atoms": 0.7, "formation_energy_eV_per_atom": -1.679, "structure_is_from": "the Materials Project"}, {"formula": "MnSe2", "space_group": "P-3m1", "share_of_atoms": 0.3, "formation_energy_eV_per_atom": -0.675, "structure_is_by_analogy": true}], "energy_above_that_mixture_meV_per_atom": 96}, "notes_on_the_results": {"notes": ["Through its 6 Se, Mn shares a face with 1 Sc, edges with 3 Mn, and corners with 9 Sc. Through its 6 Se, Sc shares a face with 1 Mn, edges with 3 Sc, and corners with 9 Mn.", "The formation energy is relative to antiferromagnetic δ-Mn (lower in r²SCAN than its usual form), hcp Sc (ferromagnetic in r²SCAN, unlike the real metal; the moments lower that metal by about 40 meV per Sc atom) and trigonal Se.", "The MnSe₂ in the mixture lies 46 meV per atom below a measured form, which is in space group Pa-3 (COD 1010097).", "The Mn ions lie on a symmetry axis and, by a rough count from the net moment, may have their d level partly filled, and no run started from a Jahn–Teller distortion that alternates from ion to ion. So r²SCAN could have missed a gap that needs such a distortion, or an order of the orbitals or charges."]}, "run_times": {"relaxation_and_ground_state": ["The learned potential PET-OMat, first guess at the structure, which DFT may not use (10 atoms): 8 s on 4 vCPUs (AMD EPYC).", "r²SCAN single point (10 atoms, 50 k-points, spin-polarised): 17 s on 4 vCPUs (AMD EPYC).", "r²SCAN single point, 12 runs (spin-polarised): from 7 s (10 atoms, 6×6×6 k-mesh, light settings) to 62 s (20 atoms, 192 k-points) on 16 vCPUs, summing to 4.8 min.", "r²SCAN relaxation, 2 runs (spin-polarised): 15 s (10 atoms, 6×6×6 k-mesh, 5 steps) and 61 s (20 atoms, 90 k-points, 7 steps) on 16 vCPUs (AMD EPYC).", "r²SCAN single point with band energies, 2 runs (10 atoms, 432 k-points, spin-polarised): 15 s (bands at 33 k-points) and 30 s (bands at 172 k-points) on 16 vCPUs (AMD EPYC).", "Together these used 1.9 vCPU-hours."]}}